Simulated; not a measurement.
{"formula": "Nb2As", "space_group": "Pnma", "property": "electric field gradients and quadrupole couplings", "method": {"name": "r²SCAN", "program": "dft", "known_error": "In our tests on 74 crystals, 83 quadrupole couplings of various elements lay typically 10% from the measured ones, and within 25% four times in five, though small ones can be far off."}, "notes": ["The gradients are for atoms at rest. Vzz is the tensor's principal value of largest size. A coupling is the size of eQVzz/h, for the isotope's tabulated quadrupole moment Q (Stone, IAEA, INDC(NDS)-0833, 2021). A site's number counts its element's sites in the structure's order."], "caution": "Some of these results are doubtful; see the notes after them.", "values": {"sites": {"Nb1": {"Vzz_1e21_V_per_m2": -2.09, "asymmetry": 0.52, "isotope": "93Nb", "quadrupole_coupling_size_MHz": 16.2, "highest_NQR_line_MHz": 2.63}, "Nb2": {"Vzz_1e21_V_per_m2": -3.96, "asymmetry": 0.9, "isotope": "93Nb", "quadrupole_coupling_size_MHz": 30.7, "highest_NQR_line_MHz": 4.76}, "As": {"Vzz_1e21_V_per_m2": 7.21, "asymmetry": 0.06, "Vzz_axis": "at 80° to its shortest bond (to Nb)", "isotope": "75As", "quadrupole_coupling_size_MHz": 54.2, "highest_NQR_line_MHz": 27.1}}}, "structure": {"cell": {"a": 6.867, "b": 3.522, "c": 8.445}, "sites": [["Nb", "4c", 0.0383, 0.25, 0.1632], ["Nb", "4c", 0.1433, 0.25, 0.5593], ["As", "4c", 0.2562, 0.25, 0.8531]], "relaxed_in": "r²SCAN", "starting_structure": "a calculated one from the Open Quantum Materials Database"}, "ground_state": {"method": "r²SCAN", "program": "dft", "energy_above_hull_meV_per_atom": 55, "magnetic_order": "none"}, "notes_on_the_results": {"notes": ["Among the atoms of As, Vzz lies along 2 different directions.", "By Löwdin's projections, As's p orbital along the axis of Vzz holds 1.19 electrons, and the two across it 1.23 each on average. These counts move charge from anions to cations, so they compare only between sites with like neighbours, and to about 0.03 electron. In our tests an imbalance of under 0.2 electron followed the gradient poorly.", "At Nb1 and Nb2, a coarser mesh of k-points may change the gradient by up to a quarter, or by 0.04 × 10²¹ V/m² where it is small.", "Where the asymmetry is near 1, Vzz's sign and axis say little.", "The remaining notes are on the crystal's structure and ground state.", "The crystal lies 55 meV per atom above another structure of this formula, one built by analogy in space group Pnnm.", "Another structure of this formula, one from the Materials Project in space group Pmma, lies 50 meV per atom below the crystal."]}, "run_times": {"this_property": ["r²SCAN single point with electric field gradients (12 atoms, 910 k-points): 27 s on 16 vCPUs (Intel Xeon).", "r²SCAN single point with electric field gradients (12 atoms, 400 k-points): 50 s on 4 vCPUs (Intel Xeon).", "r²SCAN single point (12 atoms, 400 k-points): 79 s on 4 vCPUs (Intel Xeon).", "Together these used 16 vCPU-minutes."]}}